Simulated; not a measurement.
{"material": "amorphous B₅₄H₄₆ at 1.792 g/cm³", "family": "covalent amorphous films", "design": {"base": "B", "second": "H", "second_percent": 46, "third": null, "third_percent": 0, "fourth": null, "fourth_percent": 0, "packing": 99}, "nominal_atomic_percent": {"B": 54.0, "H": 46.0}, "method": "Learned potentials (NEPs) cooled 6 melts of about 148 atoms (starting temperature 2000 to 2300 K) at 4.3 to 18 K/ps, at the design's density. Of several coolings of each, the amorphous one of lowest energy was annealed by the learned potential PET-MAD. The amorphous ones were 6 from NEP89. r²SCAN+rVV10 then relaxed each glass's atoms at 0 K. Springs hindered gas molecules from forming while it was hot, and where there is Si they also hinder any O from bonding to C or H. The density is an input. So fast a quench leaves far more dangling bonds than a real film has, and the composition may really crystallise or unmix. VASP then calculated the cells in r²SCAN+rVV10 at one k-point, without spin. A cell counts as relaxed if no force is over 0.15 eV/Å. A learned potential proposes how the ions follow a strain or a field, and directions in which it slides are pinned. That can leave one cell's modulus a fifth too high. The moduli are Voigt's averages, an upper bound. Neighbours are counted within 0.4 Å of the sum of their covalent radii but not across four-membered rings, and their means are over the atoms other than hydrogen. The mean bond length averages each kind of bond's median, and leaves out bonds to hydrogen. The formation energy is from the elements' crystals and molecules, whose runs had their own cutoff and k-meshes, with no correction. The electrons' responses are plain r²SCAN's. The spectrum is of independent electrons on a finer mesh, with the empty bands raised by HSE06's shift. The index is at 633 nm, from ε∞ in a finite field, with that spectrum's dispersion. A defect's absorption can pull a cell's index below √ε∞.", "check_against_measurements": {"summary": "Against measurements on deposited films, at their measured densities, this method's mean error, and its root-mean-square error in a change, were: Young's modulus 15% high and 31% (9 cases, and 4 with no value); index 31% high and 76% (10 cases, and 7 with no value); dielectric constant κ 4% low and 23% (13 cases, and 1 with no value). Over amorphous materials of all sorts, they were 1% high and 2% for 50 bond lengths, and 1% high and 13% for 53 coordination numbers. The index did no better than predicting no change. No formation energy or thermal conductivity was compared.", "properties": {"Young's modulus": {"bar": "missed, with an error in a change of 31%, against a bar of 22% and 143% for predicting no change", "least_change_taken_as_resolved": "37%"}, "dielectric constant κ": {"bar": "missed, with an error in a change of 23%, against a bar of 15% and 40% for predicting no change", "least_change_taken_as_resolved": "27%"}, "mean bond length": {"bar": "missed, with an error in a change of 2.7% among films, against a bar of 2% and 22% for predicting no change", "least_change_taken_as_resolved": "4%"}, "mean coordination number": {"bar": "missed, with an error in a change of 13% (15% among films), against a bar of 10% and 69% for predicting no change", "least_change_taken_as_resolved": "17%"}}, "failed": {"refractive index": "an error in a change of 76%, against a bar of 3.5% and 18% for predicting no change"}}, "caution": "Some of these results are doubtful; see the notes after them.", "density_g_per_cm3": {"mean": 1.792, "standard_error": 0.0, "cells": 3}, "youngs_modulus_gpa": {"mean": 161.882, "standard_error": 1.943, "cells": 3}, "mean_coordination": {"mean": 6.275, "standard_error": 0.038, "cells": 3}, "mean_bond_length_angstrom": {"mean": 1.756, "standard_error": 0.003, "cells": 3}, "formation_energy_ev_per_atom": {"mean": 0.076, "standard_error": 0.002, "cells": 3}, "pressure_gpa": {"mean": 17.129, "standard_error": 0.27, "cells": 3}, "reuss_lower_bound_on_youngs_modulus_gpa": 145.325, "neighbours": {"B": {"B": {"number": 5.358, "median_distance_angstrom": 1.756}, "H": {"number": 0.917, "median_distance_angstrom": 1.174}}, "H": {"B": {"number": 1.078, "median_distance_angstrom": 1.174}}}, "notes_on_the_results": {"remarks": ["At this density 3 of the 6 melts ended with a large hole, or with no network that runs through the cell in all three directions, and are left out.", "Cell 2 gave no response to a field. Its gap in r²SCAN is under 0.25 eV, which is too narrow for a finite field.", "Cell 3 gave no response to a field. The electrons didn't reach self-consistency.", "HSE06's highest filled and lowest empty levels at Γ, which may be a defect's, lie 0.21, 1.51 eV apart in the cells. It puts the six levels on each side of the gap 0.65 eV further apart, on average, than r²SCAN does."]}, "run_times": ["melt and quenches on learned NEPs in LAMMPS, and an anneal on PET-MAD-S 1.6, 6 runs (148 atoms): 7,184 to 10,083 s each on 4 vCPUs (AMD EPYC).", "r²SCAN+rVV10 relaxation in VASP, 3 runs (148 atoms): 406 to 1,175 s each on 16 vCPUs (AMD EPYC, Intel Xeon).", "a step, with no result, 2 runs: 46 to 1,347 s each on 16 vCPUs (AMD EPYC, Intel Xeon).", "r²SCAN+rVV10 elastic constants in VASP, 3 runs (148 atoms): 783 to 844 s each on 16 vCPUs (AMD EPYC, Intel Xeon).", "HSE06 levels in VASP, 2 runs (148 atoms): 53 to 196 s each on 16 vCPUs (AMD EPYC).", "r²SCAN optical spectrum in VASP, 2 runs (148 atoms): 204 to 227 s each on 16 vCPUs (AMD EPYC)."]}